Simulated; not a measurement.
{"material": "amorphous Zr₀.₉Al₀.₁O₁.₆₇N₀.₁₉ on GaN", "family": "amorphous insulators on GaN and silicon carbide", "design": {"channel": "GaN", "host": "Zr", "guest": "Al", "share": 0.1, "nitrogen": 0.1}, "what": "one periodic stack of amorphous Zr₀.₉Al₀.₁O₁.₆₇N₀.₁₉ and GaN(0001), with two interfaces", "formula": "Al4Ga120Zr34H18N128O71", "method": "Quenched from the melt with the learned potential PET-MAD, and partly relaxed in r²SCAN with the channel's inner planes held. The barriers use this stack's line-up, HSE06 edges for the channel, and dielectric-dependent PBE0 edges for the vibrating glass. The channel is two mirrored halves, whose backs are capped with hydrogen and face each other across a gap.", "check_against_measurements": {"summary": "Barriers for holes were compared with 18 photoemission values from three groups, mostly of simple oxides on GaN. A change of insulator within one group's values was 0.63 eV off, against 1.03 eV for predicting no change, but among the metal oxides alone it was hardly better than predicting no change. Barriers for electrons failed the same check (1.6 eV off, no better than no change), and oxynitrides, the interface's own dipole and the other properties are unchecked.", "properties": {"barrier for holes": {"bar": "missed, with an error in a change of 0.63 eV, where 0.5 was allowed and predicting no change gives 1.03", "least_change_taken_as_resolved": "0.65 eV"}}, "failed": {"barrier for electrons": "an error in a change of 1.63 eV, against a bar of 0.50 and 1.60 for predicting no change"}}, "known_limit": "Against 12 measured cases on GaN and SiC, ten of this method's conduction edges were within about 0.8 eV, as often high as low. MgO's was about 3 eV too low, and that of an oxide of Al and Ti 1.5 eV too high. So a change in the barrier for electrons between insulators was no better than predicting none.", "caveats": ["By our own rule, a cell is partly crystallised if its cations' strongest Bragg peak is over half a perfect crystal's. Glassy ones have 0.15 to 0.4 of it, and some lie between.", "The hybrid's gaps of these glasses can miss those of real films by about 2 eV either way. Silica's is 9.9 eV against a measured 8.9 (Afanas'ev and Stesmans, 2000), and MgO's barriers on GaN are 2.3 eV for holes and 0.1 for electrons, against a measured 1.2 and 2.8 (Supardan and colleagues, 2019)."], "against_photoemission": "This very pair wasn't compared. In the check's ZrO₂ on GaN, the insulator's conduction edge over the channel's valence edge is 0.32 eV below one group's measured value, and the barrier for holes is 0.75 eV above one group's measured value. Nitrogen moves the valence edge, and this design may miss by another amount.", "quench_ps": 13.8, "partly_crystallised": false, "strongest_bragg_peak_of_the_cations": 0.28, "barriers_ev": {"electrons": 1.114, "holes": 0.549}, "r2scan_gap_at_one_k_point_ev": 2.38, "largest_force_left_ev_angstrom": 0.057, "structure_from_learned_potential": {"lattice_angstrom": [[9.567, 5.524, 0.0], [-9.567, 5.524, 0.0], [0.0, 0.0, 44.624]], "sites_fractional": [["Ga", 0.0031, 0.5042, 0.6266], ["Ga", 0.1649, 0.8332, 0.6321], ["Ga", 0.0019, 0.0024, 0.6277], ["Ga", 0.1671, 0.336, 0.6275], ["Ga", 0.3393, 0.6717, 0.6301], ["Ga", 0.3364, 0.1712, 0.629], ["Ga", 0.4997, 0.5039, 0.6279], ["Ga", 0.672, 0.842, 0.6279], ["Ga", 0.4978, 0.0003, 0.6273], ["Ga", 0.6657, 0.3369, 0.6285], ["Ga", 0.8344, 0.6675, 0.6304], ["Ga", 0.8337, 0.1696, 0.6287], ["N", 0.1728, 0.6728, 0.6149], ["N", 0.3301, 0.0007, 0.6151], ["N", 0.1693, 0.1693, 0.6144], ["N", 0.3345, 0.5045, 0.6142], ["N", 0.5034, 0.8372, 0.6139], ["N", 0.5003, 0.3374, 0.6142], ["N", 0.6696, 0.671, 0.6152], ["N", 0.8378, 0.0061, 0.6138], ["N", 0.6659, 0.1693, 0.6147], ["N", 0.8328, 0.5012, 0.6145], ["N", 0.0002, 0.8335, 0.6152], ["N", 0.9982, 0.3344, 0.6138], ["Ga", 0.1685, 0.6686, 0.571], ["Ga", 0.332, 0.9995, 0.5711], ["Ga", 0.1672, 0.167, 0.5706], ["Ga", 0.3336, 0.5011, 0.5706], ["Ga", 0.5001, 0.8333, 0.5704], ["Ga", 0.4998, 0.3336, 0.5704], ["Ga", 0.6677, 0.6673, 0.571], ["Ga", 0.834, 0.0009, 0.5703], ["Ga", 0.6668, 0.1671, 0.5707], ["Ga", 0.833, 0.5003, 0.5706], ["Ga", 0.0004, 0.8328, 0.5712], ["Ga", 0.9995, 0.3331, 0.5703], ["N", 0.0, 0.5, 0.5562], ["N", 0.1667, 0.8333, 0.5562], ["N", 0.0, 0.0, 0.5562], ["N", 0.1667, 0.3333, 0.5562], ["N", 0.3333, 0.6667, 0.5562], ["N", 0.3333, 0.1667, 0.5562], ["N", 0.5, 0.5, 0.5562], ["N", 0.6667, 0.8333, 0.5562], ["N", 0.5, 0.0, 0.5562], ["N", 0.6667, 0.3333, 0.5562], ["N", 0.8333, 0.6667, 0.5562], ["N", 0.8333, 0.1667, 0.5562], ["Ga", 0.0, 0.5, 0.5124], ["Ga", 0.1667, 0.8333, 0.5124], ["Ga", 0.0, 0.0, 0.5124], ["Ga", 0.1667, 0.3333, 0.5124], ["Ga", 0.3333, 0.6667, 0.5124], ["Ga", 0.3333, 0.1667, 0.5124], ["Ga", 0.5, 0.5, 0.5124], ["Ga", 0.6667, 0.8333, 0.5124], ["Ga", 0.5, 0.0, 0.5124], ["Ga", 0.6667, 0.3333, 0.5124], ["Ga", 0.8333, 0.6667, 0.5124], ["Ga", 0.8333, 0.1667, 0.5124], ["N", 0.1667, 0.6667, 0.498], ["N", 0.3333, 1.0, 0.498], ["N", 0.1667, 0.1667, 0.498], ["N", 0.3333, 0.5, 0.498], ["N", 0.5, 0.8333, 0.498], ["N", 0.5, 0.3333, 0.498], ["N", 0.6667, 0.6667, 0.498], ["N", 0.8333, 1.0, 0.498], ["N", 0.6667, 0.1667, 0.498], ["N", 0.8333, 0.5, 0.498], ["N", 0.0, 0.8333, 0.498], ["N", 1.0, 0.3333, 0.498], ["Ga", 0.1667, 0.6667, 0.4542], ["Ga", 0.3333, 1.0, 0.4542], ["Ga", 0.1667, 0.1667, 0.4542], ["Ga", 0.3333, 0.5, 0.4542], ["Ga", 0.5, 0.8333, 0.4542], ["Ga", 0.5, 0.3333, 0.4542], ["Ga", 0.6667, 0.6667, 0.4542], ["Ga", 0.8333, 1.0, 0.4542], ["Ga", 0.6667, 0.1667, 0.4542], ["Ga", 0.8333, 0.5, 0.4542], ["Ga", 0.0, 0.8333, 0.4542], ["Ga", 1.0, 0.3333, 0.4542], ["N", 0.0, 0.5, 0.4398], ["N", 0.1667, 0.8333, 0.4398], ["N", 0.0, 0.0, 0.4398], ["N", 0.1667, 0.3333, 0.4398], ["N", 0.3333, 0.6667, 0.4398], ["N", 0.3333, 0.1667, 0.4398], ["N", 0.5, 0.5, 0.4398], ["N", 0.6667, 0.8333, 0.4398], ["N", 0.5, 0.0, 0.4398], ["N", 0.6667, 0.3333, 0.4398], ["N", 0.8333, 0.6667, 0.4398], ["N", 0.8333, 0.1667, 0.4398], ["Ga", 0.0, 0.5, 0.396], ["Ga", 0.1667, 0.8333, 0.396], ["Ga", 0.0, 0.0, 0.396], ["Ga", 0.1667, 0.3333, 0.396], ["Ga", 0.3333, 0.6667, 0.396], ["Ga", 0.3333, 0.1667, 0.396], ["Ga", 0.5, 0.5, 0.396], ["Ga", 0.6667, 0.8333, 0.396], ["Ga", 0.5, 0.0, 0.396], ["Ga", 0.6667, 0.3333, 0.396], ["Ga", 0.8333, 0.6667, 0.396], ["Ga", 0.8333, 0.1667, 0.396], ["N", 0.1667, 0.6667, 0.3816], ["N", 0.3333, 1.0, 0.3816], ["N", 0.1667, 0.1667, 0.3816], ["N", 0.3333, 0.5, 0.3816], ["N", 0.5, 0.8333, 0.3816], ["N", 0.5, 0.3333, 0.3816], ["N", 0.6667, 0.6667, 0.3816], ["N", 0.8333, 1.0, 0.3816], ["N", 0.6667, 0.1667, 0.3816], ["N", 0.8333, 0.5, 0.3816], ["N", 0.0, 0.8333, 0.3816], ["N", 1.0, 0.3333, 0.3816], ["H", 0.3333, 1.0, 0.3588], ["H", 0.1667, 0.1667, 0.3588], ["H", 0.3333, 0.5, 0.3588], ["H", 0.5, 0.8333, 0.3588], ["H", 0.6667, 0.6667, 0.3588], ["H", 0.6667, 0.1667, 0.3588], ["H", 0.8333, 0.5, 0.3588], ["H", 0.0, 0.8333, 0.3588], ["H", 1.0, 0.3333, 0.3588], ["Ga", 0.0039, 0.4956, 0.9994], ["Ga", 0.1693, 0.8273, 0.0001], ["Ga", 0.002, 0.9915, 0.0006], ["Ga", 0.1648, 0.3236, 0.0036], ["Ga", 0.3341, 0.6596, 0.0015], ["Ga", 0.3367, 0.1627, 0.999], ["Ga", 0.5022, 0.4925, 0.9994], ["Ga", 0.6666, 0.8314, 0.0009], ["Ga", 0.501, 0.9962, 0.9994], ["Ga", 0.6684, 0.3306, 0.9996], ["Ga", 0.8361, 0.6612, 0.0007], ["Ga", 0.8356, 0.1599, 1.0], ["N", 0.168, 0.6612, 0.0148], ["N", 0.3345, 0.9953, 0.0137], ["N", 0.1684, 0.1581, 0.015], ["N", 0.3347, 0.4922, 0.0147], ["N", 0.4993, 0.8285, 0.0146], ["N", 0.5024, 0.329, 0.0149], ["N", 0.6679, 0.6631, 0.0138], ["N", 0.8356, 0.9944, 0.0148], ["N", 0.6701, 0.1638, 0.0136], ["N", 0.8369, 0.496, 0.0142], ["N", 0.0023, 0.8271, 0.0146], ["N", 0.9988, 0.3277, 0.0147], ["Ga", 0.1665, 0.666, 0.0583], ["Ga", 0.3336, 0.9996, 0.0577], ["Ga", 0.1674, 0.1649, 0.0586], ["Ga", 0.3343, 0.4994, 0.0585], ["Ga", 0.4999, 0.8331, 0.0583], ["Ga", 0.5003, 0.3328, 0.0581], ["Ga", 0.6667, 0.6661, 0.0579], ["Ga", 0.8338, 0.9995, 0.0584], ["Ga", 0.6672, 0.1666, 0.0577], ["Ga", 0.8337, 0.4993, 0.058], ["Ga", 0.0004, 0.8326, 0.0583], ["Ga", 0.9992, 0.3329, 0.0585], ["N", 0.0, 0.5, 0.0725], ["N", 0.1667, 0.8333, 0.0725], ["N", 0.0, 0.0, 0.0725], ["N", 0.1667, 0.3333, 0.0725], ["N", 0.3333, 0.6667, 0.0725], ["N", 0.3333, 0.1667, 0.0725], ["N", 0.5, 0.5, 0.0725], ["N", 0.6667, 0.8333, 0.0725], ["N", 0.5, 0.0, 0.0725], ["N", 0.6667, 0.3333, 0.0725], ["N", 0.8333, 0.6667, 0.0725], ["N", 0.8333, 0.1667, 0.0725], ["Ga", 0.0, 0.5, 0.1164], ["Ga", 0.1667, 0.8333, 0.1164], ["Ga", 0.0, 0.0, 0.1164], ["Ga", 0.1667, 0.3333, 0.1164], ["Ga", 0.3333, 0.6667, 0.1164], ["Ga", 0.3333, 0.1667, 0.1164], ["Ga", 0.5, 0.5, 0.1164], ["Ga", 0.6667, 0.8333, 0.1164], ["Ga", 0.5, 0.0, 0.1164], ["Ga", 0.6667, 0.3333, 0.1164], ["Ga", 0.8333, 0.6667, 0.1164], ["Ga", 0.8333, 0.1667, 0.1164], ["N", 0.1667, 0.6667, 0.1307], ["N", 0.3333, 1.0, 0.1307], ["N", 0.1667, 0.1667, 0.1307], ["N", 0.3333, 0.5, 0.1307], ["N", 0.5, 0.8333, 0.1307], ["N", 0.5, 0.3333, 0.1307], ["N", 0.6667, 0.6667, 0.1307], ["N", 0.8333, 1.0, 0.1307], ["N", 0.6667, 0.1667, 0.1307], ["N", 0.8333, 0.5, 0.1307], ["N", 0.0, 0.8333, 0.1307], ["N", 1.0, 0.3333, 0.1307], ["Ga", 0.1667, 0.6667, 0.1746], ["Ga", 0.3333, 1.0, 0.1746], ["Ga", 0.1667, 0.1667, 0.1746], ["Ga", 0.3333, 0.5, 0.1746], ["Ga", 0.5, 0.8333, 0.1746], ["Ga", 0.5, 0.3333, 0.1746], ["Ga", 0.6667, 0.6667, 0.1746], ["Ga", 0.8333, 1.0, 0.1746], ["Ga", 0.6667, 0.1667, 0.1746], ["Ga", 0.8333, 0.5, 0.1746], ["Ga", 0.0, 0.8333, 0.1746], ["Ga", 1.0, 0.3333, 0.1746], ["N", 0.0, 0.5, 0.1889], ["N", 0.1667, 0.8333, 0.1889], ["N", 0.0, 0.0, 0.1889], ["N", 0.1667, 0.3333, 0.1889], ["N", 0.3333, 0.6667, 0.1889], ["N", 0.3333, 0.1667, 0.1889], ["N", 0.5, 0.5, 0.1889], ["N", 0.6667, 0.8333, 0.1889], ["N", 0.5, 0.0, 0.1889], ["N", 0.6667, 0.3333, 0.1889], ["N", 0.8333, 0.6667, 0.1889], ["N", 0.8333, 0.1667, 0.1889], ["Ga", 0.0, 0.5, 0.2328], ["Ga", 0.1667, 0.8333, 0.2328], ["Ga", 0.0, 0.0, 0.2328], ["Ga", 0.1667, 0.3333, 0.2328], ["Ga", 0.3333, 0.6667, 0.2328], ["Ga", 0.3333, 0.1667, 0.2328], ["Ga", 0.5, 0.5, 0.2328], ["Ga", 0.6667, 0.8333, 0.2328], ["Ga", 0.5, 0.0, 0.2328], ["Ga", 0.6667, 0.3333, 0.2328], ["Ga", 0.8333, 0.6667, 0.2328], ["Ga", 0.8333, 0.1667, 0.2328], ["N", 0.1667, 0.6667, 0.2472], ["N", 0.3333, 1.0, 0.2472], ["N", 0.1667, 0.1667, 0.2472], ["N", 0.3333, 0.5, 0.2472], ["N", 0.5, 0.8333, 0.2472], ["N", 0.5, 0.3333, 0.2472], ["N", 0.6667, 0.6667, 0.2472], ["N", 0.8333, 1.0, 0.2472], ["N", 0.6667, 0.1667, 0.2472], ["N", 0.8333, 0.5, 0.2472], ["N", 0.0, 0.8333, 0.2472], ["N", 1.0, 0.3333, 0.2472], ["H", 0.3333, 1.0, 0.27], ["H", 0.1667, 0.1667, 0.27], ["H", 0.3333, 0.5, 0.27], ["H", 0.5, 0.8333, 0.27], ["H", 0.6667, 0.6667, 0.27], ["H", 0.6667, 0.1667, 0.27], ["H", 0.8333, 0.5, 0.27], ["H", 0.0, 0.8333, 0.27], ["H", 1.0, 0.3333, 0.27], ["O", 0.184, 0.2259, 0.7875], ["O", 0.2633, 0.4534, 0.7266], ["Zr", 0.0986, 0.4352, 0.6974], ["O", 0.9386, 0.9564, 0.8547], ["Zr", 0.8489, 0.434, 0.9277], ["O", 0.5433, 0.0668, 0.7818], ["O", 0.2715, 0.0271, 0.7894], ["Zr", 0.3102, 0.9744, 0.8824], ["O", 0.6388, 0.3211, 0.6704], ["O", 0.4614, 0.7947, 0.7898], ["Zr", 0.1004, 0.1532, 0.8684], ["N", 0.2404, 0.9402, 0.7309], ["O", 0.3653, 0.3635, 0.9054], ["O", 0.0689, 0.3755, 0.7707], ["Zr", 0.2621, 0.7316, 0.8207], ["O", 0.5282, 0.2341, 0.8322], ["O", 0.7843, 0.4358, 0.8406], ["O", 0.6865, 0.5982, 0.7843], ["N", 0.4706, 0.7589, 0.7289], ["Al", 0.5672, 0.9009, 0.8562], ["Zr", 0.3044, 0.6247, 0.7548], ["O", 0.6851, 0.4326, 0.9031], ["O", 0.312, 0.6256, 0.9605], ["O", 0.9231, 0.7186, 0.7402], ["Zr", 0.5568, 0.6808, 0.8057], ["O", 0.1487, 0.2968, 0.9616], ["Zr", 0.8609, 0.9977, 0.8103], ["O", 0.6636, 0.8348, 0.9585], ["O", 0.759, 0.837, 0.7204], ["Zr", 0.6431, 0.1548, 0.6937], ["O", 0.1681, 0.7899, 0.8564], ["O", 0.1539, 0.8028, 0.9587], ["O", 0.5716, 0.6367, 0.8978], ["O", 0.0018, 0.2419, 0.7196], ["Zr", 0.4177, 0.1117, 0.7522], ["O", 0.8524, 0.1317, 0.9582], ["O", 0.4223, 0.9346, 0.8417], ["Zr", 0.6824, 0.2736, 0.8722], ["O", 0.718, 0.2058, 0.9142], ["N", 0.1242, 0.534, 0.8355], ["Zr", 0.5629, 0.6975, 0.6958], ["O", 0.8457, 0.6496, 0.6716], ["O", 0.3432, 0.1841, 0.6713], ["O", 0.9928, 0.19, 0.8335], ["Zr", 0.5, 0.3063, 0.9293], ["O", 0.8362, 0.8023, 0.9092], ["Al", 0.01, 0.1422, 0.9447], ["O", 0.0118, 0.9922, 0.9586], ["O", 0.3792, 0.6988, 0.6714], ["Zr", 0.8724, 0.0259, 0.6995], ["O", 0.8123, 0.1549, 0.6707], ["Zr", 0.8736, 0.289, 0.7535], ["Zr", 0.1422, 0.3791, 0.8144], ["Zr", 0.7396, 0.7525, 0.8679], ["O", 0.4735, 0.166, 0.8929], ["O", 0.8819, 0.6982, 0.8551], ["O", 0.8988, 0.391, 0.8852], ["Zr", 0.6658, 0.0189, 0.9317], ["O", 0.0339, 0.1759, 0.9068], ["O", 0.3646, 0.1815, 0.9586], ["Al", 0.7469, 0.7032, 0.7484], ["O", 0.8373, 0.6707, 0.9585], ["N", 0.0123, 0.6438, 0.9088], ["O", 0.3301, 0.2299, 0.7265], ["Zr", 0.3276, 0.2134, 0.8138], ["N", 0.16, 0.8349, 0.6756], ["O", 0.5025, 0.5101, 0.6699], ["O", 0.7037, 0.8232, 0.7745], ["O", 0.0066, 0.0094, 0.6698], ["Zr", 0.1988, 0.6753, 0.9294], ["O", 0.9143, 0.4282, 0.7196], ["Zr", 0.3934, 0.5212, 0.8704], ["O", 0.478, 0.2988, 0.7816], ["Zr", 0.31, 0.4528, 0.939], ["O", 0.4934, 0.0022, 0.7259], ["O", 0.6701, 0.1045, 0.8471], ["O", 0.808, 0.0988, 0.7805], ["O", 0.6269, 0.9116, 0.8932], ["O", 0.4206, 0.7013, 0.8479], ["Zr", 0.1813, 0.0268, 0.6958], ["O", 0.0549, 0.7284, 0.8071], ["Al", 0.5418, 0.0867, 0.8206], ["O", 0.179, 0.6433, 0.7173], ["Zr", 0.9796, 0.644, 0.6982], ["N", 0.2698, 0.3367, 0.8451], ["O", 0.1569, 0.3484, 0.6676], ["Zr", 0.1013, 0.8393, 0.767], ["N", 0.5027, 0.4933, 0.9564], ["Zr", 0.0474, 0.8659, 0.8355], ["O", 0.746, 0.099, 0.7261], ["O", 0.0194, 0.5227, 0.6677], ["Zr", 0.5095, 0.3663, 0.6992], ["Zr", 0.3395, 0.8349, 0.6998], ["O", 0.7817, 0.3672, 0.7791], ["O", 0.6766, 0.3517, 0.9584], ["Zr", 0.9796, 0.5683, 0.8609], ["Zr", 0.1668, 0.2543, 0.744], ["O", 0.574, 0.57, 0.8421], ["O", 0.05, 0.0491, 0.7267], ["N", 0.6857, 0.8548, 0.834], ["O", 0.1443, 0.9732, 0.9012], ["O", 0.9852, 0.9186, 0.7956], ["O", 0.522, 0.9949, 0.9591], ["O", 0.4894, 0.9985, 0.6695], ["O", 0.3348, 0.8485, 0.9086], ["O", 0.3408, 0.5307, 0.7924], ["Zr", 0.6711, 0.6794, 0.9384], ["Zr", 0.6063, 0.9372, 0.758], ["O", 0.2652, 0.5453, 0.9041], ["O", 0.2196, 0.0643, 0.8476], ["O", 0.6092, 0.5633, 0.7232], ["O", 0.0087, 0.4902, 0.9578], ["Zr", 0.6727, 0.4234, 0.8023], ["Zr", 0.0133, 0.8221, 0.9299], ["O", 0.6915, 0.8622, 0.6693], ["O", 0.22, 0.7323, 0.7736], ["O", 0.5848, 0.2622, 0.7247]]}, "structure_after_r2scan": {"lattice_angstrom": [[9.567, 5.524, 0.0], [-9.567, 5.524, 0.0], [0.0, 0.0, 44.624]], "sites_fractional": [["Ga", 0.0017, 0.5054, 0.6268], ["Ga", 0.1634, 0.8351, 0.6322], ["Ga", 0.9998, 0.0034, 0.6277], ["Ga", 0.1656, 0.3375, 0.6277], ["Ga", 0.3372, 0.6724, 0.6301], ["Ga", 0.3349, 0.1724, 0.6288], ["Ga", 0.4983, 0.5052, 0.6279], ["Ga", 0.6701, 0.8423, 0.6278], ["Ga", 0.4963, 0.001, 0.6273], ["Ga", 0.6641, 0.3381, 0.6284], ["Ga", 0.8331, 0.6687, 0.6303], ["Ga", 0.8316, 0.1704, 0.6288], ["N", 0.1713, 0.674, 0.6149], ["N", 0.3293, 0.0023, 0.615], ["N", 0.1676, 0.1706, 0.6144], ["N", 0.3332, 0.5055, 0.6141], ["N", 0.5018, 0.8378, 0.6139], ["N", 0.499, 0.3387, 0.6141], ["N", 0.6684, 0.6719, 0.6151], ["N", 0.8359, 0.007, 0.6138], ["N", 0.6642, 0.1702, 0.6146], ["N", 0.8316, 0.5023, 0.6144], ["N", 0.9986, 0.835, 0.6151], ["N", 0.9966, 0.3355, 0.6138], ["Ga", 0.1684, 0.6688, 0.5711], ["Ga", 0.3318, 0.9996, 0.5711], ["Ga", 0.1671, 0.1672, 0.5707], ["Ga", 0.3334, 0.5012, 0.5706], ["Ga", 0.4999, 0.8334, 0.5705], ["Ga", 0.4997, 0.3338, 0.5705], ["Ga", 0.6676, 0.6674, 0.571], ["Ga", 0.8339, 0.0011, 0.5703], ["Ga", 0.6666, 0.1672, 0.5707], ["Ga", 0.8329, 0.5004, 0.5707], ["Ga", 0.0002, 0.833, 0.5713], ["Ga", 0.9993, 0.3333, 0.5704], ["N", 0.0, 0.5, 0.5562], ["N", 0.1667, 0.8333, 0.5562], ["N", 0.0, 0.0, 0.5562], ["N", 0.1667, 0.3333, 0.5562], ["N", 0.3333, 0.6667, 0.5562], ["N", 0.3333, 0.1667, 0.5562], ["N", 0.5, 0.5, 0.5562], ["N", 0.6667, 0.8333, 0.5562], ["N", 0.5, 0.0, 0.5562], ["N", 0.6667, 0.3333, 0.5562], ["N", 0.8333, 0.6667, 0.5562], ["N", 0.8333, 0.1667, 0.5562], ["Ga", 0.0, 0.5, 0.5124], ["Ga", 0.1667, 0.8333, 0.5124], ["Ga", 0.0, 0.0, 0.5124], ["Ga", 0.1667, 0.3333, 0.5124], ["Ga", 0.3333, 0.6667, 0.5124], ["Ga", 0.3333, 0.1667, 0.5124], ["Ga", 0.5, 0.5, 0.5124], ["Ga", 0.6667, 0.8333, 0.5124], ["Ga", 0.5, 0.0, 0.5124], ["Ga", 0.6667, 0.3333, 0.5124], ["Ga", 0.8333, 0.6667, 0.5124], ["Ga", 0.8333, 0.1667, 0.5124], ["N", 0.1667, 0.6667, 0.498], ["N", 0.3333, 1.0, 0.498], ["N", 0.1667, 0.1667, 0.498], ["N", 0.3333, 0.5, 0.498], ["N", 0.5, 0.8333, 0.498], ["N", 0.5, 0.3333, 0.498], ["N", 0.6667, 0.6667, 0.498], ["N", 0.8333, 1.0, 0.498], ["N", 0.6667, 0.1667, 0.498], ["N", 0.8333, 0.5, 0.498], ["N", 0.0, 0.8333, 0.498], ["N", 1.0, 0.3333, 0.498], ["Ga", 0.1667, 0.6667, 0.4542], ["Ga", 0.3333, 1.0, 0.4542], ["Ga", 0.1667, 0.1667, 0.4542], ["Ga", 0.3333, 0.5, 0.4542], ["Ga", 0.5, 0.8333, 0.4542], ["Ga", 0.5, 0.3333, 0.4542], ["Ga", 0.6667, 0.6667, 0.4542], ["Ga", 0.8333, 1.0, 0.4542], ["Ga", 0.6667, 0.1667, 0.4542], ["Ga", 0.8333, 0.5, 0.4542], ["Ga", 0.0, 0.8333, 0.4542], ["Ga", 1.0, 0.3333, 0.4542], ["N", 0.0, 0.5, 0.4398], ["N", 0.1667, 0.8333, 0.4398], ["N", 0.0, 0.0, 0.4398], ["N", 0.1667, 0.3333, 0.4398], ["N", 0.3333, 0.6667, 0.4398], ["N", 0.3333, 0.1667, 0.4398], ["N", 0.5, 0.5, 0.4398], ["N", 0.6667, 0.8333, 0.4398], ["N", 0.5, 0.0, 0.4398], ["N", 0.6667, 0.3333, 0.4398], ["N", 0.8333, 0.6667, 0.4398], ["N", 0.8333, 0.1667, 0.4398], ["Ga", 0.0, 0.5, 0.396], ["Ga", 0.1667, 0.8333, 0.396], ["Ga", 0.0, 0.0, 0.396], ["Ga", 0.1667, 0.3333, 0.396], ["Ga", 0.3333, 0.6667, 0.396], ["Ga", 0.3333, 0.1667, 0.396], ["Ga", 0.5, 0.5, 0.396], ["Ga", 0.6667, 0.8333, 0.396], ["Ga", 0.5, 0.0, 0.396], ["Ga", 0.6667, 0.3333, 0.396], ["Ga", 0.8333, 0.6667, 0.396], ["Ga", 0.8333, 0.1667, 0.396], ["N", 0.1667, 0.6667, 0.3816], ["N", 0.3333, 1.0, 0.3816], ["N", 0.1667, 0.1667, 0.3816], ["N", 0.3333, 0.5, 0.3816], ["N", 0.5, 0.8333, 0.3816], ["N", 0.5, 0.3333, 0.3816], ["N", 0.6667, 0.6667, 0.3816], ["N", 0.8333, 1.0, 0.3816], ["N", 0.6667, 0.1667, 0.3816], ["N", 0.8333, 0.5, 0.3816], ["N", 0.0, 0.8333, 0.3816], ["N", 1.0, 0.3333, 0.3816], ["H", 0.3333, 1.0, 0.3588], ["H", 0.1667, 0.1667, 0.3588], ["H", 0.3333, 0.5, 0.3588], ["H", 0.5, 0.8333, 0.3588], ["H", 0.6667, 0.6667, 0.3588], ["H", 0.6667, 0.1667, 0.3588], ["H", 0.8333, 0.5, 0.3588], ["H", 0.0, 0.8333, 0.3588], ["H", 1.0, 0.3333, 0.3588], ["Ga", 0.0017, 0.4965, 0.9991], ["Ga", 0.1672, 0.8282, 0.9998], ["Ga", 0.0007, 0.9931, 0.0006], ["Ga", 0.1634, 0.3248, 0.0035], ["Ga", 0.332, 0.6608, 0.0011], ["Ga", 0.3355, 0.164, 0.9988], ["Ga", 0.5003, 0.4937, 0.999], ["Ga", 0.6652, 0.8332, 0.0007], ["Ga", 0.4995, 0.9974, 0.9992], ["Ga", 0.6669, 0.3319, 0.9993], ["Ga", 0.834, 0.6627, 0.0004], ["Ga", 0.834, 0.1612, 0.9999], ["N", 0.1662, 0.6622, 0.0146], ["N", 0.3329, 0.9962, 0.0135], ["N", 0.1674, 0.1594, 0.015], ["N", 0.333, 0.4935, 0.0147], ["N", 0.4977, 0.8295, 0.0145], ["N", 0.5012, 0.3302, 0.0147], ["N", 0.6663, 0.6647, 0.0137], ["N", 0.8345, 0.9959, 0.0148], ["N", 0.6688, 0.165, 0.0135], ["N", 0.8354, 0.4976, 0.014], ["N", 0.0008, 0.8284, 0.0144], ["N", 0.9976, 0.3289, 0.0146], ["Ga", 0.1663, 0.6661, 0.0581], ["Ga", 0.3334, 0.9998, 0.0575], ["Ga", 0.1673, 0.1651, 0.0584], ["Ga", 0.3342, 0.4995, 0.0584], ["Ga", 0.4997, 0.8332, 0.0581], ["Ga", 0.5002, 0.333, 0.0579], ["Ga", 0.6665, 0.6662, 0.0578], ["Ga", 0.8337, 0.9996, 0.0583], ["Ga", 0.667, 0.1668, 0.0576], ["Ga", 0.8336, 0.4995, 0.0578], ["Ga", 0.0003, 0.8327, 0.0581], ["Ga", 0.999, 0.3331, 0.0584], ["N", 0.0, 0.5, 0.0725], ["N", 0.1667, 0.8333, 0.0725], ["N", 0.0, 0.0, 0.0725], ["N", 0.1667, 0.3333, 0.0725], ["N", 0.3333, 0.6667, 0.0725], ["N", 0.3333, 0.1667, 0.0725], ["N", 0.5, 0.5, 0.0725], ["N", 0.6667, 0.8333, 0.0725], ["N", 0.5, 0.0, 0.0725], ["N", 0.6667, 0.3333, 0.0725], ["N", 0.8333, 0.6667, 0.0725], ["N", 0.8333, 0.1667, 0.0725], ["Ga", 0.0, 0.5, 0.1164], ["Ga", 0.1667, 0.8333, 0.1164], ["Ga", 0.0, 0.0, 0.1164], ["Ga", 0.1667, 0.3333, 0.1164], ["Ga", 0.3333, 0.6667, 0.1164], ["Ga", 0.3333, 0.1667, 0.1164], ["Ga", 0.5, 0.5, 0.1164], ["Ga", 0.6667, 0.8333, 0.1164], ["Ga", 0.5, 0.0, 0.1164], ["Ga", 0.6667, 0.3333, 0.1164], ["Ga", 0.8333, 0.6667, 0.1164], ["Ga", 0.8333, 0.1667, 0.1164], ["N", 0.1667, 0.6667, 0.1307], ["N", 0.3333, 1.0, 0.1307], ["N", 0.1667, 0.1667, 0.1307], ["N", 0.3333, 0.5, 0.1307], ["N", 0.5, 0.8333, 0.1307], ["N", 0.5, 0.3333, 0.1307], ["N", 0.6667, 0.6667, 0.1307], ["N", 0.8333, 1.0, 0.1307], ["N", 0.6667, 0.1667, 0.1307], ["N", 0.8333, 0.5, 0.1307], ["N", 0.0, 0.8333, 0.1307], ["N", 1.0, 0.3333, 0.1307], ["Ga", 0.1667, 0.6667, 0.1746], ["Ga", 0.3333, 1.0, 0.1746], ["Ga", 0.1667, 0.1667, 0.1746], ["Ga", 0.3333, 0.5, 0.1746], ["Ga", 0.5, 0.8333, 0.1746], ["Ga", 0.5, 0.3333, 0.1746], ["Ga", 0.6667, 0.6667, 0.1746], ["Ga", 0.8333, 1.0, 0.1746], ["Ga", 0.6667, 0.1667, 0.1746], ["Ga", 0.8333, 0.5, 0.1746], ["Ga", 0.0, 0.8333, 0.1746], ["Ga", 1.0, 0.3333, 0.1746], ["N", 0.0, 0.5, 0.1889], ["N", 0.1667, 0.8333, 0.1889], ["N", 0.0, 0.0, 0.1889], ["N", 0.1667, 0.3333, 0.1889], ["N", 0.3333, 0.6667, 0.1889], ["N", 0.3333, 0.1667, 0.1889], ["N", 0.5, 0.5, 0.1889], ["N", 0.6667, 0.8333, 0.1889], ["N", 0.5, 0.0, 0.1889], ["N", 0.6667, 0.3333, 0.1889], ["N", 0.8333, 0.6667, 0.1889], ["N", 0.8333, 0.1667, 0.1889], ["Ga", 0.0, 0.5, 0.2328], ["Ga", 0.1667, 0.8333, 0.2328], ["Ga", 0.0, 0.0, 0.2328], ["Ga", 0.1667, 0.3333, 0.2328], ["Ga", 0.3333, 0.6667, 0.2328], ["Ga", 0.3333, 0.1667, 0.2328], ["Ga", 0.5, 0.5, 0.2328], ["Ga", 0.6667, 0.8333, 0.2328], ["Ga", 0.5, 0.0, 0.2328], ["Ga", 0.6667, 0.3333, 0.2328], ["Ga", 0.8333, 0.6667, 0.2328], ["Ga", 0.8333, 0.1667, 0.2328], ["N", 0.1667, 0.6667, 0.2472], ["N", 0.3333, 1.0, 0.2472], ["N", 0.1667, 0.1667, 0.2472], ["N", 0.3333, 0.5, 0.2472], ["N", 0.5, 0.8333, 0.2472], ["N", 0.5, 0.3333, 0.2472], ["N", 0.6667, 0.6667, 0.2472], ["N", 0.8333, 1.0, 0.2472], ["N", 0.6667, 0.1667, 0.2472], ["N", 0.8333, 0.5, 0.2472], ["N", 0.0, 0.8333, 0.2472], ["N", 1.0, 0.3333, 0.2472], ["H", 0.3333, 1.0, 0.27], ["H", 0.1667, 0.1667, 0.27], ["H", 0.3333, 0.5, 0.27], ["H", 0.5, 0.8333, 0.27], ["H", 0.6667, 0.6667, 0.27], ["H", 0.6667, 0.1667, 0.27], ["H", 0.8333, 0.5, 0.27], ["H", 0.0, 0.8333, 0.27], ["H", 1.0, 0.3333, 0.27], ["O", 0.1802, 0.2317, 0.7873], ["O", 0.2597, 0.4589, 0.7269], ["Zr", 0.0956, 0.4401, 0.6975], ["O", 0.9311, 0.9592, 0.8547], ["Zr", 0.8438, 0.4352, 0.9273], ["O", 0.537, 0.0715, 0.7818], ["O", 0.2651, 0.0314, 0.7892], ["Zr", 0.3041, 0.9769, 0.8823], ["O", 0.6344, 0.3225, 0.6701], ["O", 0.455, 0.7994, 0.7894], ["Zr", 0.0932, 0.1557, 0.8683], ["N", 0.2344, 0.9443, 0.7306], ["O", 0.36, 0.3662, 0.9051], ["O", 0.0618, 0.3793, 0.7707], ["Zr", 0.2551, 0.7356, 0.8206], ["O", 0.5213, 0.2375, 0.8317], ["O", 0.7768, 0.4376, 0.8401], ["O", 0.677, 0.6012, 0.7837], ["N", 0.4651, 0.7647, 0.7288], ["Al", 0.5596, 0.9031, 0.8562], ["Zr", 0.299, 0.631, 0.7549], ["O", 0.6792, 0.4337, 0.9031], ["O", 0.3069, 0.6267, 0.9603], ["O", 0.9169, 0.7237, 0.7402], ["Zr", 0.5508, 0.6856, 0.8055], ["O", 0.1458, 0.2981, 0.9616], ["Zr", 0.8544, 0.0023, 0.8101], ["O", 0.6601, 0.8377, 0.9585], ["O", 0.7519, 0.8407, 0.7206], ["Zr", 0.6377, 0.1574, 0.6937], ["O", 0.1598, 0.7927, 0.8563], ["O", 0.1482, 0.8036, 0.9585], ["O", 0.5655, 0.639, 0.8977], ["O", 0.9966, 0.2475, 0.7195], ["Zr", 0.4118, 0.1158, 0.7523], ["O", 0.849, 0.1344, 0.9582], ["O", 0.4144, 0.9381, 0.8416], ["Zr", 0.6769, 0.276, 0.872], ["O", 0.7143, 0.2082, 0.914], ["N", 0.1176, 0.5381, 0.8352], ["Zr", 0.5564, 0.7003, 0.6959], ["O", 0.843, 0.6524, 0.6714], ["O", 0.3385, 0.1862, 0.6709], ["O", 0.9878, 0.1938, 0.8332], ["Zr", 0.4945, 0.3086, 0.929], ["O", 0.8305, 0.8037, 0.9091], ["Al", 0.0065, 0.1446, 0.9447], ["O", 0.0075, 0.9943, 0.9586], ["O", 0.3728, 0.6997, 0.6713], ["Zr", 0.8668, 0.029, 0.6996], ["O", 0.8072, 0.1561, 0.6705], ["Zr", 0.8675, 0.2936, 0.7534], ["Zr", 0.1366, 0.3831, 0.8143], ["Zr", 0.7322, 0.7561, 0.8677], ["O", 0.468, 0.1683, 0.8928], ["O", 0.8731, 0.7003, 0.8545], ["O", 0.8921, 0.3939, 0.8845], ["Zr", 0.6622, 0.0222, 0.9315], ["O", 0.0287, 0.1786, 0.9069], ["O", 0.3596, 0.1831, 0.9584], ["Al", 0.7415, 0.7076, 0.7483], ["O", 0.8316, 0.6734, 0.9584], ["N", 0.0056, 0.645, 0.9087], ["O", 0.3241, 0.2336, 0.7261], ["Zr", 0.3216, 0.2167, 0.8139], ["N", 0.1577, 0.8397, 0.6755], ["O", 0.4996, 0.5132, 0.6697], ["O", 0.6991, 0.829, 0.7746], ["O", 0.0017, 0.013, 0.6696], ["Zr", 0.1926, 0.676, 0.9291], ["O", 0.91, 0.434, 0.7194], ["Zr", 0.3873, 0.5248, 0.8701], ["O", 0.4712, 0.303, 0.7813], ["Zr", 0.3044, 0.4543, 0.9386], ["O", 0.4881, 0.0071, 0.7259], ["O", 0.6621, 0.1062, 0.8469], ["O", 0.8008, 0.1045, 0.7808], ["O", 0.6221, 0.9141, 0.8931], ["O", 0.4154, 0.7076, 0.8481], ["Zr", 0.1759, 0.0318, 0.6956], ["O", 0.0482, 0.7316, 0.807], ["Al", 0.5342, 0.0897, 0.8206], ["O", 0.1742, 0.6478, 0.7171], ["Zr", 0.975, 0.6458, 0.6985], ["N", 0.2636, 0.3399, 0.8451], ["O", 0.154, 0.3543, 0.6676], ["Zr", 0.0957, 0.844, 0.767], ["N", 0.498, 0.4955, 0.956], ["Zr", 0.0392, 0.8684, 0.8353], ["O", 0.7408, 0.1035, 0.7261], ["O", 0.0155, 0.5264, 0.6676], ["Zr", 0.5051, 0.37, 0.6992], ["Zr", 0.3349, 0.8399, 0.6998], ["O", 0.7744, 0.3729, 0.7782], ["O", 0.6719, 0.3531, 0.9583], ["Zr", 0.9718, 0.5715, 0.8603], ["Zr", 0.1621, 0.2594, 0.7439], ["O", 0.5671, 0.5744, 0.8417], ["O", 0.0446, 0.0542, 0.7263], ["N", 0.679, 0.8591, 0.8338], ["O", 0.1378, 0.9746, 0.901], ["O", 0.9786, 0.9224, 0.7955], ["O", 0.5179, 0.9978, 0.9589], ["O", 0.4864, 0.0005, 0.6693], ["O", 0.3274, 0.8493, 0.9082], ["O", 0.3329, 0.5372, 0.7929], ["Zr", 0.6658, 0.6822, 0.9381], ["Zr", 0.6002, 0.9423, 0.7582], ["O", 0.2591, 0.5473, 0.904], ["O", 0.2118, 0.0669, 0.8475], ["O", 0.6038, 0.5676, 0.723], ["O", 0.0029, 0.4898, 0.9576], ["Zr", 0.6656, 0.4275, 0.8019], ["Zr", 0.0072, 0.8242, 0.9297], ["O", 0.6871, 0.8623, 0.6691], ["O", 0.2138, 0.7382, 0.7734], ["O", 0.5789, 0.2656, 0.7245]]}, "definitions": "The barrier for holes is the channel's valence edge less the insulator's, and that for electrons is the insulator's conduction edge less the channel's. By our own rule, the glass's valence edge passes over one filled level for every 20 anions, which in oxides usually puts it 0.2 to 0.7 eV under the highest, and with nitrogen can put it further. Its conduction edge passes over up to as many empty levels that are spread over fewer than ten atoms.", "run_times": ["r²SCAN and HSE06 on the channel's crystal (4 atoms): 11 s on 16 vCPUs (Intel Xeon).", "melt, quench and vibrations of the glass with PET-MAD, 6 runs (103 atoms): 1,138 to 2,050 s each on 4 vCPUs (AMD EPYC, Intel Xeon).", "r²SCAN relaxation of the glass in the DFT code, 6 runs (103 atoms): 181 to 484 s each on 16 vCPUs (AMD EPYC, Intel Xeon).", "levels of the glass in the DFT code, once with HSE06 and twice with dielectric-dependent PBE0, 6 runs (103 atoms): 314 to 489 s each on 16 vCPUs (Intel Xeon).", "melt and quench of the insulator on the channel with PET-MAD, 10 runs (285 atoms): 748 to 1,606 s each on 16 vCPUs (AMD EPYC, Intel Xeon).", "r²SCAN relaxation of the stack in the DFT code, 10 runs (375 atoms): 506 to 958 s each on 16 vCPUs (Intel Xeon)."]}